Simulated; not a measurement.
{"formula": "Cs2Ag2ZrTe4", "space_group": "C222", "property": "electric field gradients and quadrupole couplings", "method": {"name": "r²SCAN+rVV10", "program": "dft", "known_error": "In our tests on 74 crystals, 83 quadrupole couplings of various elements lay typically 10% from the measured ones, and within 25% four times in five, though small ones can be far off."}, "notes": ["The gradients are for atoms at rest. Vzz is the tensor's principal value of largest size. A coupling is the size of eQVzz/h, for the isotope's tabulated quadrupole moment Q (Stone, IAEA, INDC(NDS)-0833, 2021). A site's number counts its element's sites in the structure's order.", "Spin–orbit coupling is left out, which can move the gradients at and beside Te. In our tests it moved some heavy elements' by next to nothing, and Bi's in Bi₂Se₃ by over half.", "The remaining notes are on the crystal's structure and ground state.", "r²SCAN+rVV10 puts Cu's and Ag's filled d levels too high, so such a compound's gap is typically 0.6 to 1.1 eV too narrow, and can close."], "values": {"sites": {"Cs": {"Vzz_1e21_V_per_m2": -3.1, "asymmetry": 0.33, "Vzz_axis": "at 32° to its shortest bond (to Te)", "isotope": "133Cs", "quadrupole_coupling_size_MHz": 0.257, "highest_NQR_line_MHz": 0.055}, "Ag1": {"Vzz_1e21_V_per_m2": -2.88, "asymmetry": 0.69}, "Ag2": {"Vzz_1e21_V_per_m2": -2.89, "asymmetry": 0.71}, "Zr": {"Vzz_1e21_V_per_m2": 0.081, "asymmetry": 0.75, "isotope": "91Zr", "quadrupole_coupling_size_MHz": 0.346, "highest_NQR_line_MHz": 0.095}, "Te": {"Vzz_1e21_V_per_m2": 15.6, "asymmetry": 0.74}}}, "structure": {"cell": {"a": 6.547, "b": 15.207, "c": 6.543}, "sites": [["Cs", "4k", 0.25, 0.25, 0.2601], ["Ag", "2a", 0, 0, 0], ["Ag", "2c", 0.5, 0, 0.5], ["Zr", "2b", 0, 0.5, 0], ["Te", "8l", 0.2429, 0.3943, 0.7582]], "relaxed_in": "r²SCAN+rVV10", "starting_structure": "a measured one from the Crystallography Open Database"}, "ground_state": {"method": "r²SCAN+rVV10", "program": "dft", "energy_above_hull_meV_per_atom": 0, "magnetic_order": "none"}, "run_times": {"this_property": ["r²SCAN+rVV10 single point with electric field gradients (9 atoms, 120 k-points): 28 s on 4 vCPUs (AMD EPYC)."]}}